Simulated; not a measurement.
{"formula": "NaCuTiS3", "space_group": "Pnma", "property": "Seebeck coefficient against doping and temperature", "of": {"carriers": "holes"}, "method": {"name": "Boltzmann equation at a constant relaxation time, on r²SCAN's bands with spin–orbit coupling", "program": "The DFT code and BoltzTraP2 26.3.1", "known_error": "In our tests on 18 doped crystals with gaps under 1 eV in r²SCAN, it missed 76 measured coefficients by 24 μV/K in the median, and nine in ten by under 100. Our checks add no k-points between the lines that a note describes, so a value can occasionally be off by several times what they show, above all where many bands cross near an edge, as in a supercell."}, "notes": ["The undoped values hang on the gap, and the coefficient above all on the assumption that electrons and holes have the same relaxation time.", "Each mass is that of one parabolic band with as many holes and the same conductivity or Seebeck coefficient. Those are of the holes alone, and count the undoped crystal's own among them.", "While one sign of carrier conducts, the coefficient depends on how the relaxation time changes with energy, and not on its length. The second set of values has scattering in proportion to the density of states, which in doped crystals missed measurements by more, nearly always falling short, and sometimes had the wrong sign.", "The highest power factor is sought among the dopings of 10¹⁷ to 10²¹ per cm³ that give the coefficient the carriers' own sign, and leave the Fermi level within 0.5 eV of the gap.", "Doping only moves the Fermi level in the static crystal's bands, which is crude at 10²¹ per cm³. Phonon drag and polarons are left out, and whether the crystal can be so doped or so heated isn't calculated.", "The remaining notes are on the crystal's structure and ground state.", "r²SCAN puts Cu's and Ag's filled d levels too high, so such a compound's gap is typically 0.6 to 1.1 eV too narrow, and can close."], "caution": "Some of these results are doubtful; see the notes after them.", "structure": {"cell": {"a": 12.886, "b": 3.572, "c": 9.587}, "sites": [["Na", "4c", 0.234, 0.25, 0.0421], ["Cu", "4c", 0.4885, 0.25, 0.5947], ["Ti", "4c", 0.0116, 0.25, 0.3258], ["S", "4c", 0.0948, 0.25, 0.5653], ["S", "4c", 0.3665, 0.25, 0.761], ["S", "4c", 0.401, 0.25, 0.3728]], "relaxed_in": "r²SCAN", "starting_structure": "a calculated one from the Materials Project"}, "values": {"net_doping_per_cm3": [1e+18, 1e+19, 1e+20, 1e+21], "seebeck_coefficient_microvolt_per_K": {"300 K": [439, 382, 190, 31], "600 K": [58, 129, 231, 65], "900 K": [34, 48, 145, 98]}, "seebeck_coefficient_with_scattering_by_density_of_states_microvolt_per_K": {"300 K": [472, 354, 170, 33], "600 K": [142, 193, 220, 57], "900 K": [94, 105, 166, 76]}, "seebeck_coefficient_by_axis_microvolt_per_K": {"a": {"300 K": [-239, 273, 98, -6], "600 K": [-337, -331, -54, 132], "900 K": [-250, -250, -226, 259]}, "b": {"300 K": [423, 383, 192, 39], "600 K": [31, 106, 233, 69], "900 K": [12, 26, 134, 95]}, "c": {"300 K": [544, 382, 187, -12], "600 K": [294, 303, 226, 42], "900 K": [225, 227, 222, 111]}}, "conductivity_over_relaxation_time_1e18_per_ohm_m_s": {"300 K": [0.035, 0.27, 2.6, 20], "600 K": [0.74, 0.8, 2.4, 18], "900 K": [2.7, 2.7, 3.4, 17]}, "conductivity_over_relaxation_time_by_axis_1e18_per_ohm_m_s": {"a": {"300 K": [0.0015, 0.0051, 0.034, 0.037], "600 K": [0.056, 0.046, 0.027, 0.059], "900 K": [0.15, 0.15, 0.094, 0.11]}, "b": {"300 K": [0.082, 0.62, 6.1, 49], "600 K": [1.9, 2.0, 5.8, 46], "900 K": [6.8, 6.8, 8.4, 42]}, "c": {"300 K": [0.022, 0.18, 1.8, 9.2], "600 K": [0.31, 0.38, 1.5, 8.2], "900 K": [1.0, 1.1, 1.7, 8.3]}}, "undoped_seebeck_coefficient_microvolt_per_K": {"300 K": 94, "600 K": 50, "900 K": 32}, "undoped_seebeck_coefficient_with_scattering_by_density_of_states_microvolt_per_K": {"300 K": 277, "600 K": 135, "900 K": 93}, "undoped_seebeck_coefficient_by_axis_microvolt_per_K": {"a": {"300 K": -546, "600 K": -337, "900 K": -250}, "b": {"300 K": 48, "600 K": 21, "900 K": 10}, "c": {"300 K": 511, "600 K": 292, "900 K": 224}}, "undoped_conductivity_over_relaxation_time_1e18_per_ohm_m_s": {"300 K": 0.021, "600 K": 0.74, "900 K": 2.6}, "undoped_conductivity_over_relaxation_time_by_axis_1e18_per_ohm_m_s": {"a": {"300 K": 0.0025, "600 K": 0.057, "900 K": 0.15}, "b": {"300 K": 0.051, "600 K": 1.8, "900 K": 6.8}, "c": {"300 K": 0.0093, "600 K": 0.3, "900 K": 1.0}}, "undoped_carriers_of_each_sign_per_cm3": {"300 K": 4.6e+17, "600 K": 1.8e+19, "900 K": 7.4e+19}, "fermi_level_below_the_valence_band_top_eV": {"300 K": [-0.11, -0.05, 0.02, 0.18], "600 K": [-0.13, -0.11, -0.03, 0.18], "900 K": [-0.12, -0.11, -0.07, 0.16]}, "conductivity_mass_in_electron_masses": {"300 K": [1.0, 1.0, 1.1, 1.4], "600 K": [1.2, 1.2, 1.2, 1.6], "900 K": [1.4, 1.4, 1.4, 1.7]}, "seebeck_mass_in_electron_masses": {"300 K": [2.0, 2.0, 1.9, 1.0], "600 K": [1.6, 1.6, 1.6, 1.1], "900 K": [1.4, 1.4, 1.4, 1.2]}, "highest_power_factor_over_relaxation_time_1e10_W_per_m_K2_s": {"300 K": 9.7, "600 K": 16, "900 K": 19}, "doping_at_that_power_factor_per_cm3": {"300 K": 1e+20, "600 K": 3e+20, "900 K": 5e+20}, "seebeck_coefficient_at_that_power_factor_microvolt_per_K": {"300 K": 166, "600 K": 169, "900 K": 144}, "gap_of_these_bands_eV": 0.29}, "ground_state": {"method": "r²SCAN", "program": "dft", "energy_above_hull_meV_per_atom": 0, "magnetic_order": "none"}, "notes_on_the_results": {"notes": ["The undoped crystal's own electrons and holes change the coefficient by 10 μV/K or more up to 10¹⁸ per cm³ at 300 K, up to 10²⁰ at 600 K and up to 10²⁰ at 900 K, and the second set's often at heavier doping and lower temperature too. Those values hang on the gap, and on giving electrons and holes the same relaxation time. r²SCAN usually makes a gap too narrow. HSE06 gives these bands a gap of 0.96 eV.", "The bands have a gap of 0.29 eV, against a gap of 0.29 eV without spin–orbit coupling.", "The sums count the calculated bands' states within 1.2 eV of the band edges, with BoltzTraP2's limit on the Fermi function's argument (fd._FD_XMAX) set to 60. For the second set, our script finds the mean squared velocity at each energy in bins of 0.005 meV, on up to eight randomly shifted k-meshes.", "BoltzTraP2 interpolated the bands from 486 k-points that symmetry leaves distinct, and misses further points near the edges by about 1 meV. The crystal's lattice planes lie up to 12.9 Å apart, so each k-point near a band edge was put on a line of 16 across the zone, at right angles to those planes. As a check, the sums were repeated with lines of half as many, and with a Fourier series that is smoother from one line to the next, and on a coarser mesh of the interpolated bands, each time with other random shifts. That changes the given tables of Seebeck coefficients and conductivities by 3% or less, with a coefficient's size taken as at least 86 μV/K and at most 500.", "The values without an axis are for grains of all orientations side by side. It can conduct under 5% as well along a as it does at best, so the coefficient there is of little use, and a few carriers of the other sign can set it."]}, "run_times": {"this_property": ["r²SCAN+SOC single point with band energies, 3 runs (24 atoms, 48 k-points): from 23 s (bands at 28 k-points) to 70 s (bands at 56 k-points) on 16 vCPUs, summing to 2.4 min.", "r²SCAN+SOC single point with band energies, 3 runs (24 atoms, 48 k-points): from 2.9 min (bands at 112 k-points) to 3.5 min (bands at 113 k-points) on 16 vCPUs (Intel Xeon), summing to 9.3 min.", "BoltzTraP2, band interpolation and Boltzmann transport, 4 runs (24 atoms, 23 bands): from 16 s (258 irreducible k-points) to 46 s (486 irreducible k-points) on 4 vCPUs (AMD EPYC), summing to 1.8 min.", "Together these used 3.2 vCPU-hours."]}}